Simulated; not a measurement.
{"formula": "Y6Co2In", "space_group": "Immm", "property": "Bader charges", "method": {"name": "r²SCAN, with Bader's analysis of the density", "program": "our DFT code", "known_error": "In our tests on over 100 crystals, our DFT code's and VASP's mean charges of an element differed by 0.01 e in the median, and by about 0.3 e at most, in perchlorates, where our DFT code's match a calculation with all the electrons."}, "notes": ["Sites are numbered by element in the order of the structure's list, and are given only where an element's atoms differ by 0.05 e or more.", "A Bader charge is not an oxidation state: in a salt it's usually smaller, and in an alloy it also counts how the atoms share the space.", "Our own script averages the atoms' charges, and gives any maximum of the density on a bond between two like atoms of a non-metal or metalloid to those atoms.", "Electrons between the atoms, as in an electride, count as an atom's unless the density has a maximum there.", "The remaining notes are on the crystal's structure and ground state.", "r²SCAN puts the magnetic metals Cr, Fe and Co too low in energy beside many of their compounds, so one that has been made can seem unstable, most of all where that element is among its competing phases.", "r²SCAN can give a metal moments that are too large, or that the real one lacks, and can choose the wrong order."], "structure": {"cell": {"a": 9.554, "b": 9.715, "c": 10.022}, "sites": [["Y", "8l", 0, 0.2869, 0.2276], ["Y", "8m", 0.2012, 0, 0.1827], ["Y", "8n", 0.2897, 0.3142, 0], ["Co", "4g", 0, 0.1148, 0], ["Co", "4i", 0, 0, 0.3922], ["In", "2b", 0, 0.5, 0.5], ["In", "2d", 0.5, 0, 0.5]], "relaxed_in": "r²SCAN", "starting_structure": "a calculated one from the Materials Project"}, "values": {"mean_charges_e": {"Y": 1.08, "Co": -2.02, "In": -2.41}, "charges_of_unlike_sites_e": {"Y1": 0.76, "Y2": 1.22, "Y3": 1.25, "Co1": -1.92, "Co2": -2.12, "In1": -2.54, "In2": -2.28}, "mean_basin_volumes_Å3": {"Y": 22.0, "Co": 27.5, "In": 45.5}}, "ground_state": {"method": "r²SCAN", "program": "our DFT code", "energy_above_hull_meV_per_atom": 13, "magnetic_order": "ferrimagnetic"}, "run_times": {"this_property": ["Our DFT code, r²SCAN single point with Bader charges (18 atoms, 192 k-points, spin-polarised): 72 s on 16 vCPUs (AMD EPYC)."]}}